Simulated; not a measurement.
{"formula": "La5Y3Te8", "space_group": "R-3m", "property": "band gap", "method": {"name": "HSE06, without phonons or spin–orbit coupling", "program": "dft", "known_error": "In our tests HSE06 closed several narrow gaps, of up to 0.3 eV, and an optical one of 0.75 eV. A zero can also be false where the real crystal has a lower symmetry."}, "notes": ["The calculation keeps the crystal's symmetry, so it could miss a gap that needs orbitals or charges to order, or atoms to pair."], "structure": {"cell": {"a": 8.942, "c": 22.105}, "sites": [["La", "3a", 0, 0, 0], ["La", "3b", 0, 0, 0.5], ["La", "9d", 0.5, 0, 0.5], ["Y", "9e", 0.5, 0, 0], ["Te", "6c", 0, 0, 0.2557], ["Te", "18h", 0.1627, 0.8373, 0.5873]], "relaxed_in": "r²SCAN+rVV10", "starting_structure": "a calculated one from the Alexandria database"}, "values": {"band_gap_eV": 0.0, "band_gap_with_spin_orbit_eV": null}, "ground_state": {"method": "r²SCAN+rVV10", "program": "dft", "energy_above_hull_meV_per_atom": 14, "band_gap_eV": 0.0, "band_gap_with_spin_orbit_eV": 0.0, "magnetic_order": "none"}, "notes_on_the_results": {"notes": ["HSE06 with spin–orbit coupling wasn't run, since so plain a metal would have no gap with it either."]}, "run_times": {"this_property": ["HSE06 single point with band energies (16 atoms, 3×3×3 k-mesh, bands at 10 k-points): 71 s on 16 vCPUs (AMD EPYC)."]}}